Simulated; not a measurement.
{"molecule": "Ru(OH)4", "what": "The cross section and rate for the ionisation of tetrahydroxoruthenium by electrons, with its polarisability, in the gas", "formula": "H4O4Ru", "ligands": {"OH": "hydroxo"}, "about": "Each species is calculated as one molecule in vacuum, in its lowest form found. Molecules are chosen to fill series, and some have never been made.", "series": ["The ions of M(OH)4, in the gas", "The ions of RuX4, in the gas", "The ions of RuF₄₋ₙ(OH)ₙ, in the gas", "The ions of RuCl₄₋ₙ(OH)ₙ, in the gas", "The ions of Ru(OH)ₙ, in the gas"], "method": {"structure": "The lowest form found of the neutral, a singlet, from starts that the learned potential OrbMol-v2 proposed. It was relaxed in ωB97X-D3(BJ), in PySCF.", "cross_section": "The binary-encounter-Bethe (BEB) model of Kim and Rudd (Phys. Rev. A 50, 3954), a formula with no fitted constant, on the binding and kinetic energies of Hartree–Fock orbitals from PySCF 2.15.1. Those are in def2-TZVP. The level with the largest share (82%) of the orbital that ωB97X-D3(BJ)'s ion lacks is moved to ωB97M-V's vertical ionisation energy, as is any that lies above that, and the others keep Hartree–Fock's energies, which are often too deep. The rates depend strongly on those levels, so they're rougher than the peak. It's the total over all the ions that a collision gives, but leaves out excitation followed by autoionisation. Orbitals of like energies are listed together. Atoms beyond Ne have that basis uncontracted, and SBKJC core potentials, after Huo and Kim (Chem. Phys. Lett. 319, 576). Ionisation from those cores is left out.", "on_G₀W₀'s_levels": "The same sum, on ωB97X-D3(BJ)'s orbitals in that basis, with their binding energies from PySCF's G₀W₀ (density-fitted, by analytic continuation), and with no level moved. Each estimates a band of the photoelectron spectrum, without spin–orbit coupling, though beyond about 20 eV a real band often breaks up into satellites. Levels that DFT puts deeper than 40 eV only keep DFT's energies, and are marked so. A level's make-up is Löwdin's, in the free atoms' orbitals.", "dipole_and_polarisability": "ωB97M-V without its VV10 term, in PySCF, with all electrons in x2c-TZVPPall and diffuse functions. The polarisability is the electronic part alone, from the dipole in small static fields."}, "checks_against_measurements": ["On 1 measured peak cross section of a transition metal's compound, BEB on Hartree–Fock's levels is off by 0.30 Å² (2.0%), but that is too few to judge. BEB on G₀W₀'s levels is off by 9.7%.", "The rates, and the cross sections away from the peak, aren't checked.", "On 23 measured first photoelectron bands of transition metals' compounds (mostly closed shells), G₀W₀ is off by a mean of 0.25 eV (2.6%) and at most 0.7 eV, which passes the limit of 5% that was set beforehand. Their deeper levels aren't checked.", "On 16 measured polarisabilities (of hydrides, halides, three metallocenes and OsO4), ωB97M-V is off by a mean of 0.31 Å³ (3.6%), which passes the limit of 6% that was set beforehand, as do its trends. It had no case like this one, so this counts as unchecked."], "vertical_ionisation_energy_eV": {"ωB97M-V": 9.34, "PBE0-D3(BJ)": 9.0, "r²SCAN-D4": 8.59, "B2GP-PLYP-D3(BJ)": 8.9, "CCSD(T)": 9.06}, "Hartree–Fock_orbitals_[binding_eV,kinetic_eV,electrons]": [[12.2, 71.9, 2, "moved to the ionisation energy"], [12.8, 75.1, 2], [13.5, 64.6, 4], [13.8, 62.1, 2], [14.4, 58.8, 2], [14.7, 58.8, 2], [15.4, 61.7, 2], [16.4, 58.0, 2], [16.9, 60.1, 2], [17.5, 56.1, 2], [19.0, 53.0, 2], [19.7, 53.4, 4], [34.9, 73.7, 2], [36.2, 74.9, 6], [63.8, 60.3, 6], [91.3, 37.6, 2], [559.9, 794.5, 8]], "BEB_cross_section_Å²": {"10 eV": 0.0575, "12 eV": 0.242, "15 eV": 0.792, "20 eV": 2.73, "30 eV": 6.29, "50 eV": 9.73, "70 eV": 11.0, "100 eV": 11.4, "200 eV": 9.9, "500 eV": 6.27, "1000 eV": 3.92}, "its_peak": {"eV": 97, "Å²": 11.4}, "BEB_rate_coefficient_for_Maxwellian_electrons_m³_per_s": {"kT = 2 eV": {"value": 1.5e-16, "with_the_methods'_highest_and_lowest_ionisation_energies": [1.5e-16, 2.2e-16]}, "kT = 3 eV": {"value": 1.3e-15, "with_the_methods'_highest_and_lowest_ionisation_energies": [1.3e-15, 1.6e-15]}, "kT = 5 eV": {"value": 1e-14, "with_the_methods'_highest_and_lowest_ionisation_energies": [1e-14, 1.1e-14]}, "kT = 10 eV": {"value": 6.2e-14, "with_the_methods'_highest_and_lowest_ionisation_energies": [6.2e-14, 6.5e-14]}}, "on_G₀W₀'s_levels": {"G₀W₀_levels_[binding_eV,kinetic_eV,electrons,make-up]": [[9.3, 74.5, 2, "59% Ru 4d, 36% O 2p"], [9.7, 75.8, 2, "74% Ru 4d"], [11.4, 66.8, 2, "86% O 2p"], [11.9, 63.6, 4, "96% O 2p"], [12.7, 58.9, 4, "90% O 2p"], [13.5, 63.3, 2, "79% O 2p"], [14.5, 59.7, 4, "64% O 2p, 30% Ru 4d"], [15.8, 56.9, 2, "69% O 2p"], [17.2, 55.2, 4, "66% O 2p"], [17.6, 54.6, 2, "62% O 2p, 20% Ru 4d"], [29.8, 74.6, 2, "76% O 2s"], [30.8, 75.7, 6, "75% O 2s"], [54.7, 60.5, 2, "99% Ru 4p", "DFT's"], [55.8, 60.2, 4, "97% Ru 4p", "DFT's"], [78.9, 37.6, 2, "97% Ru 4s", "DFT's"], [523.5, 793.9, 8, "100% O 1s", "DFT's"]], "BEB_cross_section_Å²": {"10 eV": 0.0816, "12 eV": 0.465, "15 eV": 1.81, "20 eV": 4.61, "30 eV": 8.7, "50 eV": 12.5, "70 eV": 13.8, "100 eV": 14.0, "200 eV": 11.9, "500 eV": 7.43, "1000 eV": 4.61}, "its_peak": {"eV": 90, "Å²": 14.0}, "BEB_rate_coefficient_for_Maxwellian_electrons_m³_per_s": {"kT = 2 eV": 3e-16, "kT = 3 eV": 2.5e-15, "kT = 5 eV": 1.7e-14, "kT = 10 eV": 8.9e-14}, "agreement": "Its first level, at 9.32 eV, is within 1% of ωB97M-V's vertical ionisation energy. Its peak is 24% above that on Hartree–Fock's levels, and its rate at kT = 3 eV is 85% above theirs."}, "in_ωB97M-V": {"dipole_moment_D": 1.96, "mean_polarisability_Å³": 8.62}, "atoms_in_ωB97X-D3(BJ)_Å": "Ru 0.000 0.000 0.000; O 0.634 1.349 -1.069; H 0.853 2.168 -0.606; O 0.067 0.916 1.712; H 0.408 1.811 1.616; O 1.144 -1.243 0.672; H 1.385 -0.958 1.570; O -1.790 -0.210 0.235; H -2.029 0.246 1.060", "run_times": ["ωB97X-D3(BJ) relaxations of a neutral species, with its vibrations, and its single points in four functionals and with spin–orbit coupling, and its ions at that structure, its Hartree–Fock orbitals and its dipole in small fields, in PySCF (9 atoms): 1,996 s on 4 vCPUs (AMD EPYC).", "ωB97X-D3(BJ) single points of a neutral and its cation, with the neutral's Hartree–Fock orbitals and G0W0 levels, in PySCF (9 atoms): 89 s on 4 vCPUs (Intel Xeon)."]}